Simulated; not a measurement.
{"material": "amorphous SiO₂/largely crystalline HfO₂ with an oxide layer of 75% Dy and 25% Rb", "family": "dipole layers between amorphous silica and largely crystalline hafnia", "design": {"dopant": "Rb", "codopant": "Dy", "share": 75}, "added_cations_1e14_per_cm2": {"Dy": 5.44, "Rb": 1.81}, "method": "Learned potentials made this structure. NEP89 quenched the two films, and PET-MAD relaxed them, and then, with every mass set to 25 u, melted the middle of the stack at 5000 K, held it at 3200 K for 4.5 ps, cooled it to 1400 K in 9 ps and then to 100 K, and relaxed it. r²SCAN in our DFT code at 500 eV (PAW, Γ point, dipole correction) then relaxed it for up to 12 steps, towards 0.12 eV/Å. Atoms tagged 0 stayed where the potentials put them, and those tagged 2 moved as one body. The undoped stacks' and crystalline oxides' values were calculated beforehand in our DFT code, with the same PAW files. A threshold shift is the vacuum step of a blank, which is the same stack with a layer of HfO₂, less this stack's. The learned potential is poor for open 4f shells, so it melted Y in place of Dy, and only the DFT relaxation tells the two apart. There Dy is trivalent, with its 4f electrons held in the core, so their levels are left out of the gap.", "check_against_measurements": "This method missed its check: for six elements, differences between mean shifts were 0.32 V off, where 0.25 was allowed and predicting no change gives 0.44. That supports a large change's direction, and not its size. The other quantities are unchecked. Measured with Dy alone, in other stacks: about −0.25 V from a 1 nm cap, of which an unknown share reached the interface (Van Elshocht et al., Journal of Vacuum Science and Technology B 27, 209, 2009). No measured shift was compared for Rb.", "limits": "There is no silicon channel, gate metal or fixed charge, and the layer was put at the interface by hand. The potentials have no explicit long-range electrostatics. PET-MAD's energies favour large dipoles more than r²SCAN's do, so it probably exaggerates differences between layers. The slab's free faces can set its gap. The melt's height is fixed by an assumed volume for each oxide, which the added thickness mostly repeats.", "note": "This is one small glass. Its step scatters from glass to glass by 0.6 to 1.2 V, depending on the layer, so only the mean of many is a prediction. A state's shares are as our DFT code divides it among the atoms, and another division would give other shares.", "caution": "Some of these results are doubtful; see the notes after them.", "zero_of_the_shifts": "The blank only adds HfO₂ to HfO₂, which should shift nothing, yet its vacuum step lies 0.26 ± 0.05 V from that of the stack with no layer, for an unknown cause. So the zero of these shifts is unsure by about that much, and those from the blank were mostly more negative than the measured ones.", "threshold_shift_of_all_cells_V": {"mean": -0.789, "standard_error": 0.092, "cells": 127, "mean_from_the_stack_with_no_layer": -0.521}, "r2SCAN": {"vacuum_step_hafnia_less_silica_eV": 0.125, "slab_gap_eV": 4.106, "highest_filled_state_shares": {"O": 0.95, "Si": 0.0, "Hf": 0.05, "Dy": 0.0, "Rb": 0.0}, "lowest_empty_state_shares": {"O": 0.68, "Si": 0.26, "Hf": 0.0, "Dy": 0.02, "Rb": 0.04}, "threshold_shift_V": -0.859, "largest_force_left_eV_per_angstrom": 0.544, "dopants": {"Dy": {"effective_coordination_number": 5.01, "oxygen_bond_angstrom": 2.211, "share_of_its_oxygens_on_Si": 0.57, "share_of_its_oxygens_on_Hf": 0.38}, "Rb": {"effective_coordination_number": 6.28, "oxygen_bond_angstrom": 2.994, "share_of_its_oxygens_on_Si": 0.92, "share_of_its_oxygens_on_Hf": 0.08}}, "Si_O_Si_bridges": 42, "oxygens_on_one_Si": 12, "O_O_bonds": 0}, "structure_from_the_learned_potentials": {"cell_angstrom": [10.5, 10.5, 29.0], "elements": "O O Si O O O O O O O Si O O O Si Si O O Si Si O O Si Si O O Si O Si Si O Si Si Si Si Si O Si Si O Si O Si O O O O O Si O O O O O O Si O O O O O O O Si O O Si O O O O O O Hf Hf Hf O O O Hf O O O O O Hf O O O Hf Hf Hf O O O Hf O O O O O Hf O O O O O O O Hf O O O O Hf O Hf O O Hf Hf O O O Hf O O O O O Hf O Hf Hf Hf Hf O Hf O O O Hf O Hf O O O Dy O Dy O Rb Dy O Dy O Dy Dy O O Rb O", "tags": "101000101101001011110110100000111000111111111010111100001000001000010111221122212111221111121222212112122121221211111212211122222221111211122221111111111111111111", "positions_angstrom": [[8.442, 8.817, 9.907], [10.096, 2.97, 5.947], [2.066, 0.154, 11.085], [10.276, 7.886, 8.07], [8.275, 9.634, 7.426], [0.673, 5.413, 7.188], [8.323, 5.067, 10.186], [6.567, 9.819, 5.282], [1.096, 6.361, 9.591], [0.988, 2.069, 14.223], [7.968, 6.648, 6.296], [4.109, 7.231, 11.66], [10.433, 0.871, 7.491], [6.603, 4.826, 8.288], [5.157, 7.829, 10.562], [10.237, 1.318, 5.936], [2.18, 4.371, 13.118], [10.401, 10.215, 14.621], [8.159, 1.736, 11.94], [2.994, 8.126, 12.565], [8.426, 7.992, 5.44], [3.008, 9.572, 11.813], [6.146, 3.984, 12.654], [3.906, 7.888, 7.846], [1.684, 7.278, 12.502], [9.047, 0.356, 5.312], [1.273, 0.52, 8.322], [5.052, 3.951, 6.466], [8.095, 9.594, 5.814], [8.754, 8.41, 8.378], [5.966, 4.287, 11.026], [3.314, 7.278, 15.243], [3.063, 2.543, 9.569], [2.573, 0.771, 5.782], [4.541, 2.48, 6.917], [5.128, 10.182, 5.947], [0.873, 0.49, 12.125], [0.17, 0.849, 13.554], [7.72, 9.074, 11.372], [6.085, 9.035, 11.108], [6.734, 5.191, 9.893], [3.579, 8.432, 14.066], [3.381, 4.353, 14.225], [1.747, 2.041, 8.746], [3.102, 3.991, 10.136], [2.347, 10.496, 7.218], [6.873, 2.471, 12.596], [4.578, 6.407, 7.697], [9.394, 3.856, 9.977], [0.118, 4.102, 11.005], [6.182, 6.688, 10.107], [8.626, 2.477, 10.554], [7.896, 7.128, 7.865], [5.435, 1.147, 6.629], [3.135, 2.264, 6.121], [9.962, 4.317, 6.909], [7.907, 0.185, 11.629], [4.354, 2.448, 8.523], [2.32, 7.533, 7.607], [6.473, 6.124, 5.938], [8.878, 5.3, 6.186], [1.109, 0.936, 5.102], [4.259, 8.416, 9.336], [0.96, 6.769, 8.082], [9.624, 3.639, 8.356], [4.681, 8.892, 6.832], [5.628, 5.337, 7.089], [3.119, 1.361, 10.743], [3.78, 10.468, 5.023], [8.161, 8.155, 12.577], [9.352, 1.796, 13.052], [1.317, 10.161, 9.693], [5.821, 5.655, 21.967], [7.076, 2.153, 23.548], [8.745, 3.928, 18.432], [6.101, 2.149, 19.819], [8.544, 5.658, 22.153], [5.822, 2.154, 21.966], [5.784, 0.405, 23.923], [3.562, 7.395, 18.531], [5.782, 7.41, 23.922], [2.021, 7.351, 20.096], [1.98, 0.369, 19.932], [9.941, 0.363, 20.351], [0.529, 3.906, 23.914], [9.66, 7.406, 22.441], [4.104, 7.551, 16.574], [9.911, 7.511, 20.25], [7.212, 3.893, 20.001], [3.398, 0.404, 18.464], [8.696, 0.383, 18.739], [7.078, 9.152, 23.548], [7.221, 0.431, 20.148], [3.296, 2.156, 22.162], [5.824, 9.151, 21.965], [9.659, 3.906, 22.44], [0.53, 0.405, 23.915], [10.3, 1.614, 18.168], [8.546, 9.155, 22.154], [4.701, 3.862, 20.349], [4.691, 9.299, 18.376], [4.408, 7.408, 22.452], [10.083, 9.211, 18.202], [8.226, 7.404, 23.971], [2.971, 3.906, 23.974], [7.59, 5.609, 18.181], [5.783, 3.908, 23.923], [2.01, 3.956, 20.166], [8.223, 3.906, 23.966], [1.821, 9.155, 23.548], [9.943, 3.784, 20.106], [0.529, 7.406, 23.915], [4.76, 5.586, 18.417], [2.256, 2.372, 18.318], [6.186, 5.645, 19.821], [4.72, 2.165, 18.311], [0.864, 2.122, 19.847], [0.572, 5.65, 21.958], [10.073, 5.837, 18.396], [1.822, 5.654, 23.547], [7.078, 5.656, 23.548], [4.715, 7.449, 20.263], [4.681, 0.454, 20.31], [7.696, 2.127, 18.267], [9.659, 0.407, 22.442], [3.294, 9.158, 22.162], [2.97, 0.406, 23.977], [3.294, 5.657, 22.161], [0.569, 2.154, 21.96], [8.225, 0.404, 23.97], [4.41, 0.407, 22.453], [2.173, 8.954, 18.229], [8.654, 7.446, 18.432], [0.862, 9.068, 19.854], [6.07, 9.2, 19.829], [4.41, 3.908, 22.451], [2.217, 5.606, 18.149], [3.504, 3.956, 18.741], [9.959, 5.496, 14.265], [0.571, 9.151, 21.96], [8.542, 2.155, 22.154], [1.823, 2.155, 23.546], [2.968, 7.406, 23.975], [0.926, 5.682, 19.866], [7.046, 5.084, 13.387], [9.979, 3.799, 16.721], [2.389, 0.417, 16.565], [1.184, 2.322, 16.426], [2.875, 3.627, 15.58], [2.116, 5.55, 11.161], [9.107, 7.282, 16.303], [4.227, 0.823, 14.413], [0.095, 3.83, 13.188], [4.722, 3.707, 13.452], [0.295, 5.8, 16.32], [1.713, 7.382, 15.606], [8.273, 6.716, 14.199], [0.907, 9.284, 16.371], [7.209, 7.414, 19.936], [3.774, 5.897, 14.533], [6.55, 0.852, 9.195], [7.544, 9.247, 18.26]]}, "structure_after_r2SCAN": {"cell_angstrom": [10.5, 10.5, 29.0], "elements": "O O Si O O O O O O O Si O O O Si Si O O Si Si O O Si Si O O Si O Si Si O Si Si Si Si Si O Si Si O Si O Si O O O O O Si O O O O O O Si O O O O O O O Si O O Si O O O O O O Hf Hf Hf O O O Hf O O O O O Hf O O O Hf Hf Hf O O O Hf O O O O O Hf O O O O O O O Hf O O O O Hf O Hf O O Hf Hf O O O Hf O O O O O Hf O Hf Hf Hf Hf O Hf O O O Hf O Hf O O O Dy O Dy O Rb Dy O Dy O Dy Dy O O Rb O", "tags": "101000101101001011110110100000111000111111111010111100001000001000010111221122212111221111121222212112122121221211111212211122222221111211122221111111111111111111", "positions_angstrom": [[8.465, 8.803, 9.901], [10.096, 2.97, 5.947], [2.153, 0.027, 10.98], [10.276, 7.886, 8.07], [8.275, 9.634, 7.426], [0.673, 5.413, 7.188], [8.42, 5.029, 10.169], [6.567, 9.819, 5.282], [1.101, 6.343, 9.593], [1.443, 1.901, 13.786], [7.968, 6.648, 6.296], [4.16, 7.092, 11.499], [10.433, 0.871, 7.491], [6.603, 4.826, 8.288], [5.236, 7.761, 10.498], [10.237, 1.318, 5.936], [2.228, 4.493, 13.429], [10.706, 10.244, 14.617], [8.33, 1.646, 11.895], [3.174, 8.065, 12.415], [8.426, 7.992, 5.44], [3.183, 9.486, 11.631], [6.303, 3.895, 12.531], [3.906, 7.888, 7.846], [1.82, 7.309, 12.55], [9.047, 0.356, 5.312], [1.273, 0.52, 8.322], [5.052, 3.951, 6.466], [8.095, 9.594, 5.814], [8.754, 8.41, 8.378], [6.09, 4.17, 10.914], [3.998, 7.193, 14.937], [3.055, 2.545, 9.595], [2.573, 0.771, 5.782], [4.541, 2.48, 6.917], [5.128, 10.182, 5.947], [0.893, 0.137, 11.978], [0.432, 0.717, 13.406], [7.751, 9.031, 11.361], [6.115, 8.976, 11.117], [6.841, 5.16, 9.864], [3.978, 8.402, 13.797], [3.72, 4.332, 14.089], [1.736, 2.038, 8.764], [3.068, 3.962, 10.25], [2.347, 10.496, 7.218], [7.077, 2.411, 12.568], [4.578, 6.407, 7.697], [9.464, 3.789, 9.993], [0.15, 3.966, 11.071], [6.316, 6.66, 10.098], [8.719, 2.372, 10.488], [7.896, 7.128, 7.865], [5.435, 1.147, 6.629], [3.135, 2.264, 6.121], [9.962, 4.317, 6.909], [7.92, 0.135, 11.611], [4.354, 2.448, 8.523], [2.32, 7.533, 7.607], [6.473, 6.124, 5.938], [8.878, 5.3, 6.186], [1.109, 0.936, 5.102], [4.37, 8.426, 9.294], [0.96, 6.769, 8.082], [9.624, 3.639, 8.356], [4.681, 8.892, 6.832], [5.628, 5.337, 7.089], [3.143, 1.301, 10.697], [3.78, 10.468, 5.023], [8.215, 8.153, 12.569], [9.548, 1.629, 12.989], [1.392, 10.062, 9.598], [6.663, 5.602, 21.41], [7.918, 2.1, 22.992], [9.542, 3.798, 17.958], [6.882, 2.077, 19.239], [9.386, 5.604, 21.597], [6.664, 2.101, 21.409], [6.626, 0.351, 23.366], [4.391, 7.318, 18.044], [6.624, 7.357, 23.366], [2.842, 7.328, 19.585], [2.79, 0.322, 19.422], [10.764, 0.342, 19.774], [1.371, 3.853, 23.358], [10.502, 7.352, 21.884], [5.051, 7.496, 16.065], [10.763, 7.4, 19.654], [8.081, 3.791, 19.443], [4.217, 0.352, 17.961], [9.489, 0.347, 18.196], [7.92, 9.099, 22.992], [8.048, 0.379, 19.594], [4.138, 2.103, 21.606], [6.666, 9.098, 21.408], [10.5, 3.852, 21.884], [1.372, 0.352, 23.359], [10.98, 1.897, 17.697], [9.388, 9.102, 21.598], [5.539, 3.795, 19.744], [5.547, 9.26, 17.85], [5.25, 7.355, 21.896], [10.934, 9.222, 17.678], [9.067, 7.351, 23.414], [3.812, 3.853, 23.418], [8.423, 5.514, 17.665], [6.624, 3.855, 23.367], [2.832, 3.902, 19.599], [9.065, 3.852, 23.41], [2.663, 9.101, 22.991], [10.764, 3.792, 19.62], [1.37, 7.352, 23.359], [5.632, 5.513, 17.834], [3.061, 2.254, 17.827], [7.002, 5.547, 19.268], [5.532, 2.08, 17.711], [1.699, 2.113, 19.349], [1.414, 5.596, 21.402], [10.928, 5.648, 17.722], [2.664, 5.6, 22.99], [7.919, 5.602, 22.991], [5.55, 7.374, 19.718], [5.502, 0.421, 19.749], [8.43, 2.043, 17.678], [10.501, 0.353, 21.886], [4.136, 9.105, 21.606], [3.811, 0.353, 23.421], [4.136, 5.604, 21.604], [1.41, 2.1, 21.404], [9.067, 0.351, 23.413], [5.252, 0.353, 21.897], [3.048, 8.936, 17.723], [9.463, 7.347, 17.946], [1.708, 9.033, 19.322], [6.914, 9.13, 19.283], [5.252, 3.855, 21.894], [3.131, 5.609, 17.73], [4.3, 3.901, 18.11], [10.082, 5.687, 13.652], [1.413, 9.098, 21.404], [9.384, 2.102, 21.597], [2.665, 2.102, 22.99], [3.81, 7.353, 23.419], [1.743, 5.634, 19.289], [7.165, 4.986, 13.294], [10.611, 3.713, 15.713], [3.148, 0.389, 16.024], [1.902, 2.256, 15.962], [3.588, 3.616, 15.524], [1.91, 5.475, 11.261], [9.668, 7.264, 15.865], [5.056, 0.618, 13.965], [0.108, 3.662, 13.414], [4.832, 3.533, 13.166], [0.767, 5.834, 15.52], [2.467, 7.236, 15.489], [8.337, 6.688, 14.11], [1.732, 9.26, 15.912], [8.023, 7.326, 19.406], [4.313, 5.822, 14.159], [6.386, 0.771, 9.292], [8.396, 9.17, 17.76]]}, "notes_on_the_results": {"known_limit": "Where our DFT code holds a lanthanide's 4f shell in the core, it uses pslibrary's PAW files with an added f projector. That projector was set by agreement with VASP, so a repeat in VASP isn't wholly independent. "}, "run_times": ["melt and quench of 2 cells with the learned potential PET-MAD, 64 runs (162 atoms): 2,013 to 7,165 s each on 4 vCPUs (AMD EPYC, Intel Xeon).", "r²SCAN relaxation in our DFT code, 127 runs (162 atoms): 134 to 1,082 s each on 16 vCPUs (AMD EPYC, Intel Xeon).", "HSE06 single point in our DFT code, 4 runs (162 atoms): 441 to 840 s each on 16 vCPUs (AMD EPYC, Intel Xeon)."]}